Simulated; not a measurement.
{"formula": "Ba6PdAg2N", "space_group": "P2_1/c", "property": "relaxed structure and formation energy", "method": {"name": "r²SCAN", "program": "dft", "known_error": "On alloys and other crystals with few anions or none in our tests, it missed measured formation enthalpies by 0.05 eV per atom and volumes by 1.5% on average. Its competing phases and elements may have used any of our builds. Put on one zero, their energies agreed within 0.13 meV per atom in nine of ten, but about one magnetic run in fifty ended in another state."}, "notes": ["A learned potential took the relaxation's first steps, and DFT finished it. No distortion of lower symmetry was looked for, except any that an order of spins or orbitals brings, so the crystal may be unstable against one.", "The hull is built from a list of measured and predicted phases of these elements, in the same method. Most of those were relaxed by a learned potential and then loosely by DFT, which in a few left the potential's cell as it was.", "In our tests the cohesive energies of 22 transition metals missed by 0.4 eV per atom on average, and a compound carries its elements' errors in proportion.", "The states at the Fermi level are averaged over about 0.1 eV.", "A label such as Ba1 counts that element's sites, in the structure's order.", "The formation energy is relative to bcc Ba, fcc Pd (ferromagnetic in r²SCAN, unlike the real metal; the moments lower that metal by about 10 meV per Pd atom), fcc Ag and N₂ molecules.", "Our list of phases has no other structure of this formula, so none was compared."], "structure": {"cell": {"a": 7.77, "b": 8.413, "c": 13.69, "beta": 124.18}, "sites": [["Ba", "4e", 0.1576, 0.1759, 0.4501], ["Ba", "4e", 0.2751, 0.7088, 0.4467], ["Ba", "4e", 0.3715, 0.0265, 0.2677], ["Pd", "2a", 0, 0, 0], ["Ag", "4e", 0.2135, 0.086, 0.7491], ["N", "2d", 0.5, 0, 0.5]], "relaxed_in": "r²SCAN", "before_relaxation": {"source": "a calculated one from the Alexandria database", "space_group": "P2_1/c", "cell": {"a": 7.817, "b": 8.553, "c": 13.808, "beta": 123.97}, "sites": [["Ba", "4e", 0.1528, 0.1746, 0.4487], ["Ba", "4e", 0.2766, 0.7067, 0.4454], ["Ba", "4e", 0.3773, 0.0268, 0.2676], ["Pd", "2a", 0, 0, 0], ["Ag", "4e", 0.21, 0.092, 0.7496], ["N", "2d", 0.5, 0, 0.5]]}}, "values": {"formation_energy_eV_per_atom": -0.351, "energy_above_hull_meV_per_atom": 69, "cohesive_energy_eV_per_atom": 3.04, "band_gap_eV": 0.0, "states_at_fermi_level_per_eV_per_atom": 0.71, "unenhanced_sommerfeld_coefficient_mJ_per_K2_per_mol_of_atoms": 1.67, "density_g_per_cm3": 5.2, "volume_Å3_per_atom": 37.02, "magnetic_order": "none", "dimensions_of_bonding": 3, "is_polar": false, "nearest_neighbours_Å": {"Ba–N": 2.75, "Ba–Pd": 3.15, "Ba–Ag": 3.43}, "neighbours": {"Ba1": "1 N at 2.77 Å, 1 Pd at 3.22 Å, 3 Ag (1 at 3.43, 1 at 3.62 and 1 at 3.94 Å) and 3 Ba (1 at 3.90, 1 at 3.91 and 1 at 3.92 Å)", "Ba2": "1 N at 2.86 Å, 1 Pd at 3.15 Å, 3 Ag (1 at 3.50, 1 at 3.63 and 1 at 3.95 Å) and 4 Ba at 3.92 to 4.04 Å", "Ba3": "1 N at 2.75 Å, 1 Pd at 3.15 Å and 2 Ag at 3.44 and 3.49 Å", "Pd": "6 Ba (4 at 3.15 and 2 at 3.22 Å) [octahedron]", "Ag": "8 Ba at 3.43 to 3.95 Å", "N": "6 Ba (2 at 2.75, 2 at 2.77 and 2 at 2.86 Å) [NBa₆ octahedron]"}, "lowest_mixture_of_other_formulas": [{"formula": "BaAg", "space_group": "Pnma", "share_of_atoms": 0.4, "formation_energy_eV_per_atom": -0.267, "structure_is_from": "the Materials Project"}, {"formula": "Ba2N", "space_group": "R-3m", "share_of_atoms": 0.3, "formation_energy_eV_per_atom": -0.59, "structure_is_from": "the Materials Project"}, {"formula": "Ba2Pd", "space_group": "R3m", "share_of_atoms": 0.3, "formation_energy_eV_per_atom": -0.452, "structure_is_from": "OQMD"}], "energy_above_that_mixture_meV_per_atom": 69}, "notes_on_the_results": {"notes": ["No lower state came from starting with parallel spins. The relaxation ended with a net 0.47 μB in its cell of 20 atoms, which counts as only a trace, so the final run had no spin."]}, "run_times": {"relaxation_and_ground_state": ["The learned potential PET-MAD, first guess at the structure, which DFT may not use (20 atoms): 13 s on 4 vCPUs (Intel Xeon).", "r²SCAN single point, 4 runs (20 atoms): from 20 s (54 k-points, light settings) to 45 s (54 k-points, spin-polarised, light settings) on 16 vCPUs (Intel Xeon), summing to 2.4 min.", "r²SCAN relaxation, 2 runs (20 atoms): 55 s (126 k-points, 3 steps) and 3.7 min (60 k-points, spin-polarised, 6 steps) on 16 vCPUs (Intel Xeon).", "r²SCAN single point with band energies (20 atoms, 72 k-points, bands at 126 k-points): 65 s on 16 vCPUs (Intel Xeon).", "Together these used 2.2 vCPU-hours."]}}